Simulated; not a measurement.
{"formula": "LaMg3Ru", "space_group": "P2_1/m", "property": "plasma frequency and Fermi velocity", "method": {"name": "r²SCAN", "program": "The DFT code and BoltzTraP2 26.3.1", "known_error": "In our tests on 28 metals, its plasma frequencies missed the measured ones by 13% in the median and were mostly too high, most of all in the magnets Fe and FeSn, at 1.7 and 2.6 times the measured."}, "notes": ["BoltzTraP2 interpolated the bands from 14065 irreducible k-points. The sums over the Fermi surface are at 300 K, without spin–orbit coupling. The plasma frequency is Drude's, unscreened. All electrons are taken to have one mean free path λ, which isn't calculated. Correlations that make electrons heavier are left out."], "values": {"plasma_frequency_eV": 2.73, "rms_fermi_velocity_1e5_m_per_s": 3.44, "resistivity_times_mean_free_path_1e-16_ohm_m2": 25.1, "lowest_plasma_frequency_eV": 2.23, "highest_plasma_frequency_eV": 3.01, "resistivity_times_mean_free_path_along_best_axis_1e-16_ohm_m2": 21.2, "resistivity_times_mean_free_path_along_worst_axis_1e-16_ohm_m2": 36.4}, "structure": {"cell": {"a": 5.393, "b": 6.133, "c": 7.292, "beta": 104.48}, "sites": [["La", "2e", 0.0722, 0.25, 0.4101], ["Mg", "2e", 0.025, 0.25, 0.8925], ["Mg", "4f", 0.4816, 0.5015, 0.2069], ["Ru", "2e", 0.6924, 0.25, 0.5234]], "relaxed_in": "r²SCAN", "starting_structure": "a calculated one from the Alexandria database"}, "ground_state": {"method": "r²SCAN", "program": "dft", "energy_above_hull_meV_per_atom": 34, "magnetic_order": "none"}, "notes_on_the_results": {"notes": ["The plasma frequency is 3.01 eV at 14° from [101], 2.89 along b and 2.23 at 4° from [10−1], with a root mean square of 2.73. On their own k-mesh, these sums have 0.56 states per eV and atom at the Fermi level.", "The resistivity times λ is 21.2 × 10⁻¹⁶ Ω m² along b, 22.4 at 16° from [101] and 36.4 along [10−1], with a harmonic mean of 25.1."]}, "run_times": {"this_property": ["r²SCAN single point with band energies, 20 runs (10 atoms, 200 k-points): from 11 s (bands at 102 k-points) to 51 s (bands at 1,758 k-points) on 16 vCPUs (AMD EPYC), summing to 11 min.", "BoltzTraP2, band interpolation and Boltzmann transport, 4 runs (10 atoms): from 3 s (5 bands, 102 irreducible k-points) to 20 s (6 bands, 1,776 irreducible k-points) on 4 vCPUs (AMD EPYC), summing to 31 s.", "BoltzTraP2, band interpolation and Boltzmann transport, 2 runs (10 atoms, 6 bands): 52 s (4,884 irreducible k-points) and 10 min (14,065 irreducible k-points) on 32 vCPUs.", "Together these used 9.0 vCPU-hours."]}}